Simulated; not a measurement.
{"formula": "Mn22FeC6", "space_group": "Fm-3m", "property": "relaxed structure and formation energy", "method": {"name": "r²SCAN", "program": "dft", "known_error": "On magnetic metals in our tests, it missed measured formation enthalpies by 0.08 eV per atom and volumes by 2% on average. Its competing phases and elements may have used any of our builds. Put on one zero, their energies agreed within 0.13 meV per atom in nine of ten, but about one magnetic run in fifty ended in another state."}, "notes": ["A learned potential took the relaxation's first steps, and DFT finished it. No distortion of lower symmetry was looked for, except any that an order of spins or orbitals brings, so the crystal may be unstable against one.", "The hull is built from a list of measured and predicted phases of these elements, in the same method. Most of those were relaxed by a learned potential and then loosely by DFT, which in a few left the potential's cell as it was.", "In our tests the cohesive energies of 22 transition metals missed by 0.4 eV per atom on average, and a compound carries its elements' errors in proportion.", "The states at the Fermi level are averaged over about 0.1 eV.", "A label such as Mn1 counts that element's sites, in the structure's order.", "Our list of phases has no other structure of this formula, so none was compared.", "r²SCAN puts the magnetic metals Cr, Fe and Co too low in energy beside many of their compounds, so one that has been made can seem unstable, most of all where that element is among its competing phases. In our tests, the formation energies of CoSb, Co₂P, Zr₂Co, HfCo₂, FeGe, FeSi and Cr₃Si lay about 0.1 to 0.2 eV per atom above measured ones, but those of Pt's alloys with Cr or Fe (CrPt₃, FePt, FePt₃ and Fe₃Pt) lay about as far below.", "r²SCAN can give a metal moments that are too large, or that the real one lacks, and can choose the wrong order.", "r²SCAN's large moments on Mn made several metals' volumes over 5% too large in our tests."], "caution": "Some of these results are doubtful; see the notes after them.", "values": {"formation_energy_eV_per_atom": 0.02, "energy_above_hull_meV_per_atom": 93, "cohesive_energy_eV_per_atom": 4.17, "band_gap_eV": 0.0, "states_at_fermi_level_per_eV_per_atom": 0.58, "unenhanced_sommerfeld_coefficient_mJ_per_K2_per_mol_of_atoms": 1.37, "density_g_per_cm3": 7.22, "volume_Å3_per_atom": 10.6, "magnetic_order": "ferrimagnetic", "kind_of_order_is_decided_in_this_method": false, "net_moment_μB_per_formula_unit": 1.81, "dimensions_of_bonding": 3, "is_polar": false, "nearest_neighbours_Å": {"Mn–C": 2.08, "Mn–Mn": 2.45, "Mn–Fe": 2.56}, "neighbours": {"Mn1": "16 Mn (4 at 2.47 and 12 at 2.95 Å)", "Mn2": "3 C at 2.08 Å and 10 Mn (1 at 2.47, 3 at 2.50 and 6 at 2.67 Å)", "Mn3": "2 C at 2.18 Å (157° apart), 11 Mn at 2.45 to 2.95 Å and 1 Fe at 2.56 Å", "Fe": "12 Mn at 2.56 Å [cuboctahedron]", "C": "8 Mn (4 at 2.08 and 4 at 2.18 Å) [CMn₈ square antiprism]"}, "lowest_mixture_of_other_formulas": [{"formula": "Mn4C", "space_group": "Pm-3m", "share_of_atoms": 0.862, "formation_energy_eV_per_atom": -0.076, "structure_is_from": "our own calculations"}, {"formula": "Mn2C", "space_group": "Pnnm", "share_of_atoms": 0.103, "formation_energy_eV_per_atom": -0.077, "structure_is_by_analogy": true}, {"formula": "Fe", "share_of_atoms": 0.035}], "energy_above_that_mixture_meV_per_atom": 93}, "structure": {"cell": {"a": 10.712}, "sites": [["Mn", "8c", 0.25, 0.25, 0.25], ["Mn", "32f", 0.3832, 0.3832, 0.3832], ["Mn", "48h", 0, 0.169, 0.169], ["Fe", "4a", 0, 0, 0], ["C", "24e", 0.2817, 0, 0]], "relaxed_in": "r²SCAN", "before_relaxation": {"source": "a calculated one from the Alexandria database", "space_group": "Fm-3m", "cell": {"a": 10.397}, "sites": [["Mn", "8c", 0.25, 0.25, 0.25], ["Mn", "32f", 0.3822, 0.3822, 0.3822], ["Mn", "48h", 0, 0.1682, 0.1682], ["Fe", "4a", 0, 0, 0], ["C", "24e", 0.2757, 0, 0]]}}, "notes_on_the_results": {"notes": ["Through its 3 C, Mn2 shares edges with 3 Mn, and corners with 15 Mn (Mn–C–Mn 78 to 142°). Through its 2 C, Mn3 shares corners with 14 Mn (Mn–C–Mn 72 to 142°). That count leaves out Fe.", "The formation energy is relative to antiferromagnetic δ-Mn (lower in r²SCAN than its usual form), ferromagnetic bcc Fe and graphite.", "The magnetic order is undecided, since the lowest states are too close to rank with confidence.", "A non-collinear magnetic order, of which none was calculated, is likely to be lower.", "In its magnetic order, a distortion strains the crystal by up to 0.9% and shifts atoms by up to 0.10 Å, which is averaged out in the structure that is given."]}, "run_times": {"relaxation_and_ground_state": ["The learned potential PET-OMat, first guess at the structure, which DFT may not use (29 atoms): 10 s on 4 vCPUs (Intel Xeon).", "r²SCAN single point, with its SCF unconverged (29 atoms, 4×4×4 k-mesh, spin-polarised): 5.5 min on 4 vCPUs (Intel Xeon).", "r²SCAN single point (29 atoms, 4×4×4 k-mesh, spin-polarised): 3.5 min on 16 vCPUs (Intel Xeon).", "r²SCAN relaxation, 11 runs (29 atoms, spin-polarised): from 32 s (5×5×5 k-mesh, 7 steps) to 9.2 min (5×5×5 k-mesh, 8 steps) on 16 vCPUs (Intel Xeon), summing to 54 min.", "r²SCAN single point, 99 runs (spin-polarised): from 7 s (29 atoms, 5×5×5 k-mesh, light settings) to 13 min (29 atoms, 6×6×6 k-mesh, light settings) on 16 vCPUs (Intel Xeon), summing to 4.5 h.", "r²SCAN single point with band energies, 2 runs (29 atoms, 7×7×7 k-mesh, spin-polarised): 9.0 min (bands at 211 k-points) and 12 min (bands at 210 k-points) on 16 vCPUs (Intel Xeon).", "Together these used 93 vCPU-hours."]}}